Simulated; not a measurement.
{"property": "adsorption energy", "adsorbate": "SiMe4", "adsorbate_name": "tetramethylsilane", "adsorbate_formula": "C4H12Si", "surface": "bare monoclinic ZrO₂(-111)", "series": ["Adsorption of trimethylsilyl compounds, Me3SiX, on bare monoclinic ZrO₂(-111), changing the group X", "Adsorption of the methylchlorosilanes on bare monoclinic ZrO₂(-111), changing the number of Cl", "Adsorption of the methylsilanes on bare monoclinic ZrO₂(-111), changing the number of methyl groups", "Adsorption of the compounds SiX4 on bare monoclinic ZrO₂(-111), changing the ligands", "Adsorption of SiMe4 on bare oxides, changing the oxide", "Adsorption of SiMe4 on monoclinic ZrO₂(-111), changing how the surface is ended"], "definition": "The energy of the slab with one adsorbate, less those of the relaxed clean slab and the free adsorbate, so that a negative one means binding. It has no zero-point, thermal or spin–orbit term.", "method": "Plane-wave PAW DFT, with a dipole correction and Gaussian smearing of 0.01 eV, extrapolated to none. r²SCAN+rVV10 relaxed the slabs at a cutoff of 570 eV with the Γ point. rev-vdW-DF2, RPBE-D3, HSE06-D3 and ωB97M-V are self-consistent single points on those structures, at 510 eV (570 for ωB97M-V). D3 is the dftd3 library's, with zero damping for RPBE and Becke–Johnson damping for HSE06. The free adsorbate is in a box, at Γ, relaxed from a conformer that the learned potential OrbMol chose. The DFT code's cutoffs are the middle of a smooth edge, and its single points have its search for lower electronic states. The slab's runs have no spin, and that with the adsorbate was tested for a magnetic state.", "slab": "The slab was cut from the bulk crystal, with 3 trilayers, of which the lowest is held. Its back is bare and relaxed. Its cell has 72 O and 36 Zr, and one adsorbate on one side, which is 0.75 per nm².", "search": "The learned potential PET-MAD with D3 and another learned potential proposed poses from 240 starts and 48 further moves. DFT took a few steps in 10 trials, and went on to relax 4. The search was for the whole molecule, and didn't look for its reactions, whose products may lie much lower. Starts were put in contact, so a barrier may lie between the gas and a structure here.", "known_errors": "Against 25 measured energies of small molecules on bare MgO, TiO₂ and ZnO, r²SCAN+rVV10 passed our check. It missed them by 0.12 eV on average (20% of their mean), always binding too strongly, and changes between like cases by 0.08 eV (23%). The other methods' errors in the energies were 9% in rev-vdW-DF2, 17% in RPBE-D3, 24% in HSE06-D3 and 19% in ωB97M-V. None of those adsorbates had Si, so this case counts as unchecked. In 76 adsorptions of molecules on silicon and, less often, its oxide and nitride, mostly weak ones, the mean differences from our values corrected to CCSD(T) were 8% (0.05 eV) for r²SCAN+rVV10, 10% for rev-vdW-DF2, 12% for ωB97M-V, 15% for RPBE-D3 and 17% for HSE06-D3. In 70 random cases, two searches that were at least as thorough as this one differed by over 0.05 eV in five (by up to 1.2 eV, or about 50%), and in a sixth only one of them found a minimum with the molecule whole. So a lower structure is missed in a few per cent or more. In 25 cases, 1.3 to 2 times the area moved the energy by 0.02 eV on average (1%), and 0.19 at most. In 27 cases on nine crystalline faces, a slab half as thick again moved it by 0.01 eV on average (1%) and 0.08 at most, but on rutile TiO₂(110) the thickness moved it by up to 0.3 eV (12%).", "adsorption_energy_eV": {"r²SCAN+rVV10": -0.67, "rev-vdW-DF2": -0.52, "RPBE-D3": -0.58, "HSE06-D3": -0.82, "ωB97M-V": -0.73}, "agreement": "The 5 functionals agree on the sign. They span 0.30 eV, or 45% of r²SCAN+rVV10's value.", "log10_of_the_desorption_rate_per_s": {"about": "Only an estimate, which takes the binding energy for the barrier. Its prefactor of 1e16 per second is assumed, and could be off by two or three powers of ten. Each 0.1 eV of error in the energy is about another, and r²SCAN+rVV10 mostly binds too strongly, so the true rate is probably higher, and may lie outside the range. A reaction may come first.", "150 °C": {"r²SCAN+rVV10": 8, "range_over_the_functionals": [6, 10]}, "300 °C": {"r²SCAN+rVV10": 10, "range_over_the_functionals": [9, 11]}}, "in_r²SCAN+rVV10": {"geometry": {"about": "A bond here is a distance within 0.4 Å of the sum of two covalent radii, or 0.3 Å with H, and a partial one within about 0.7 Å.", "binding": "Its H is near enough to the surface's Zr for a long or partial bond.", "bonds_to_the_surface": {"adsorbate H (which had bonds to 1 C) to surface Zr (which had bonds to 6 O)": {"ang": [2.62], "bond_index_ICOBI": [0.02]}}, "height_of_its_lowest_C_over_the_outermost_O_ang": 1.68, "largest_move_in_the_slab_but_for_H_ang": {"O": 0.1}, "shortest_distance_to_its_periodic_images_ang": 7.54}, "parts_of_the_energy_eV": {"straining_the_slab": 0.07, "straining_the_adsorbate": 0.06, "joining_the_two_in_those_shapes": -0.8}, "rVV10's_term_within_the_whole_eV": -0.38, "bader_charges_e": {"net_on_the_adsorbate's_atoms": 0.02, "at_its_closest_bonds_before_and_after": {"adsorbate H (which had bonds to 1 C)": [0.0, 0.03], "surface Zr (which had bonds to 6 O)": [2.65, 2.65]}}, "dipole_of_the_free_adsorbate_debye": 0.0, "shift_of_the_vacuum_level_on_adsorption_eV": -0.43, "structure": {"about": "In Å, from the slab's nearest atom, with z along the outward normal.", "cell_ang": [[11.97, 0.0, 0.0], [-4.981, 11.115, 0.0], [0.0, 0.0, 30.0]], "adsorbate": ["Si 2.66 -2.06 3.45", "C 3.29 -0.42 4.07", "H 2.58 0.05 4.76", "H 3.43 0.26 3.22", "H 4.24 -0.53 4.59", "C 1.10 -1.79 2.45", "H 1.34 -1.03 1.69", "H 0.77 -2.74 2.00", "H 0.25 -1.41 3.02", "C 3.89 -2.79 2.24", "H 4.05 -2.02 1.46", "H 3.48 -3.71 1.80", "H 4.87 -3.04 2.66", "C 2.36 -3.27 4.85", "H 3.27 -3.45 5.42", "H 2.01 -4.23 4.46", "H 1.60 -2.89 5.54"], "nearest_atoms_of_the_slab": ["O 0.00 0.00 0.00", "O -0.59 -3.68 0.11", "Zr 0.61 -2.11 -0.58", "O 2.62 -1.52 -0.67", "O 2.74 0.93 0.56", "Zr 3.80 -3.34 -0.85", "O 1.86 -3.87 -0.37", "O 5.73 -3.78 -0.05", "O 5.73 0.05 0.12", "O 5.01 -1.77 -1.58", "Zr 3.86 0.14 -0.89", "O 2.10 -6.44 0.56", "Zr 6.90 -1.86 -0.35", "Zr 1.23 1.86 -0.35", "O 4.21 -5.36 -1.39", "Zr 0.57 -5.56 -0.35"]}}, "orbital_levels_from_the_vacuum_eV": {"about": "A thin slab's edges differ from a thick crystal's, and may be those of either face. An empty level within 1.2 eV of the vacuum is left out.", "r²SCAN+rVV10": {"clean_slab_over_the_whole_zone": {"highest_filled": -6.85, "lowest_empty": -2.74}, "free_adsorbate": {"highest_filled": -7.26}, "with_the_adsorbate_on_the_mesh": {"highest_filled": -6.45, "lowest_empty": -2.28, "shares_of_those_on_the_adsorbate": [0.0, 0.01]}}, "HSE06": {"clean_slab_over_the_whole_zone": {"highest_filled": -7.54, "lowest_empty": -2.34}, "free_adsorbate": {"highest_filled": -7.92}, "with_the_adsorbate_on_the_mesh": {"highest_filled": -7.16, "lowest_empty": -1.9, "shares_of_those_on_the_adsorbate": [0.0, 0.01]}}}, "runs_below": "They are those on the slab with its adsorbate, and any that ran out of memory. The references' had like inputs, and are left out with their warnings. The first steps were stopped after six on purpose, which the DFT code can call a failure.", "run_times": ["relaxations with a learned potential, and not DFT (125 atoms): 57 s on one shared H100.", "search for poses with the learned potential PET-MAD-S 1.6.0 and D3 (125 atoms): 1,599 s on 16 vCPUs (AMD EPYC).", "r²SCAN+rVV10 first steps from several poses in the DFT code, 3 runs (125 atoms): 263 to 579 s each on 8 vCPUs (AMD EPYC).", "r²SCAN+rVV10 relaxation, 4 runs (125 atoms): 437 to 566 s each on 8 vCPUs (AMD EPYC).", "run in the DFT code that needed more memory: 416 s on 8 vCPUs (AMD EPYC).", "r²SCAN+rVV10 single point (125 atoms): 237 s on 16 vCPUs (AMD EPYC).", "rev-vdW-DF2 and RPBE single points (125 atoms): 63 s on 8 vCPUs (AMD EPYC).", "HSE06 single point (125 atoms): 14 s on one H200.", "ωB97M-V single point (125 atoms): 38 s on one H200."]}